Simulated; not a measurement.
{"formula": "Y3Ni2Ge3", "space_group": "Cmcm", "property": "relaxed structure and formation energy", "method": {"name": "r²SCAN", "program": "dft", "known_error": "On alloys and other crystals with few anions or none in our tests, it missed measured formation enthalpies by 0.05 eV per atom and volumes by 1.5% on average. Its competing phases and elements may have used one too. Put on one zero, their energies agreed within 0.13 meV per atom in nine of ten, but about one magnetic run in fifty ended in another state."}, "notes": ["A learned potential took the relaxation's first steps, and DFT finished it. No distortion of lower symmetry was looked for, except any that an order of spins or orbitals brings, so the crystal may be unstable against one.", "The hull is built from a list of measured and predicted phases of these elements, in the same method. Most of those were relaxed by a learned potential and then loosely by DFT, which in a few left the potential's cell as it was.", "In our tests the cohesive energies of 22 transition metals missed by 0.4 eV per atom on average, and a compound carries its elements' errors in proportion.", "The states at the Fermi level are averaged over about 0.1 eV.", "A label such as Y1 counts that element's sites, in the structure's order.", "The formation energy is relative to hcp Y (ferromagnetic in r²SCAN, unlike the real metal; the moments lower it by about 40 meV per atom), ferromagnetic fcc Ni and diamond Ge.", "Our list of phases has no other structure of this formula, so none was compared."], "structure": {"cell": {"a": 4.186, "b": 10.305, "c": 14.079}, "sites": [["Y", "4c", 0, 0.132, 0.25], ["Y", "8f", 0, 0.4101, 0.1082], ["Ni", "8f", 0, 0.2997, 0.5995], ["Ge", "4c", 0, 0.8328, 0.25], ["Ge", "8f", 0, 0.1238, 0.0385]], "relaxed_in": "r²SCAN", "before_relaxation": {"source": "a calculated one from the Materials Cloud three-dimensional crystals database, as copied in the data set Massive Atomic Diversity", "space_group": "Cmcm", "cell": {"a": 4.157, "b": 10.193, "c": 13.919}, "sites": [["Y", "4c", 0, 0.1332, 0.25], ["Y", "8f", 0, 0.413, 0.1092], ["Ni", "8f", 0, 0.297, 0.5993], ["Ge", "4c", 0, 0.8346, 0.25], ["Ge", "8f", 0, 0.1248, 0.0381]]}}, "values": {"formation_energy_eV_per_atom": -0.875, "energy_above_hull_meV_per_atom": 0, "cohesive_energy_eV_per_atom": 5.04, "band_gap_eV": 0.0, "states_at_fermi_level_per_eV_per_atom": 0.3, "unenhanced_sommerfeld_coefficient_mJ_per_K2_per_mol_of_atoms": 0.71, "density_g_per_cm3": 6.58, "volume_Å3_per_atom": 18.98, "magnetic_order": "none", "dimensions_of_bonding": 3, "is_polar": false, "nearest_neighbours_Å": {"Ni–Ge": 2.4, "Y–Ge": 2.94}, "neighbours": {"Y1": "5 Ge (2 at 2.94, 2 at 2.98 and 1 at 3.08 Å), 4 Ni at 3.06 Å and 6 Y (2 at 3.49 and 4 at 3.69 Å)", "Y2": "7 Ge at 2.96 to 3.19 Å, 4 Ni (1 at 2.99, 2 at 3.01 and 1 at 3.14 Å) and 4 Y (1 at 3.49, 1 at 3.56 and 2 at 3.69 Å)", "Ni": "4 Ge (2 at 2.40, 1 at 2.52 and 1 at 2.66 Å) and 6 Y at 2.99 to 3.14 Å", "Ge1": "2 Ni at 2.52 Å (114° apart) and 7 Y (2 at 2.94, 4 at 3.00 and 1 at 3.08 Å)", "Ge2": "3 Ni (2 at 2.40 and 1 at 2.66 Å), 1 Ge at 2.77 Å and 6 Y at 2.96 to 3.19 Å"}, "shortest_distances_of_other_pairs_Å": {"Ni–Ni": 3.65}, "lowest_mixture_of_other_formulas": [{"formula": "YNiGe", "space_group": "Pnma", "share_of_atoms": 0.75, "formation_energy_eV_per_atom": -0.831, "structure_is_from": "the Materials Project"}, {"formula": "YGe", "space_group": "Cmcm", "share_of_atoms": 0.25, "formation_energy_eV_per_atom": -0.977, "structure_is_from": "the Materials Project"}], "energy_above_that_mixture_meV_per_atom": -8}, "notes_on_the_results": {"notes": ["The relaxed crystal is itself among the listed phases, one built by analogy with a form of Lu₃Ni₂Ge₃.", "No lower state came from starting with parallel or opposed spins."]}, "run_times": {"relaxation_and_ground_state": ["r²SCAN single point, 2 runs (16 atoms): 22 s (120 k-points, light settings) and 31 s (40 k-points, spin-polarised) on 4 vCPUs (AMD EPYC).", "r²SCAN single point, 9 runs: from 11 s (16 atoms, 120 k-points, spin-polarised, light settings) to 33 s (32 atoms, 60 k-points, spin-polarised, light settings) on 16 vCPUs (AMD EPYC), summing to 3.1 min.", "r²SCAN relaxation (16 atoms, 180 k-points, 6 steps): 27 s on 16 vCPUs (AMD EPYC).", "r²SCAN single point with band energies (16 atoms, 160 k-points, bands at 147 k-points): 20 s on 16 vCPUs (AMD EPYC).", "Together these used 65 vCPU-minutes."]}}